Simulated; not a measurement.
{"defect": "a vacancy of N", "passivant": "2 F", "place": "1.5 Å into the GaN from interface 1, the Ga face, (0001), of GaN under Al₂SiO₅", "stack": "Al₂SiO₅ on GaN(0001)", "series": ["the passivants of one N vacancy (at N122, a vacancy of N) in a stack of Al₂SiO₅ on GaN(0001), by the passivant"], "model": "The clean cell has 275 atoms and is 11.5 × 11.5 Å in the plane. It repeats 13 Å of GaN and 11 Å of amorphous Al₂SiO₅, with no vacuum. The cell is a periodic stack of 13 Å of GaN(0001), at its own r²SCAN lattice in the plane, and 11 Å of amorphous Al₂SiO₅, of about 2.8 g/cm³. The channel's two faces have 14 Ga–O, 7 N–Al, 5 N–Si, 3 N–H and 1 Ga–H bonds. The film has just enough oxygen to close every shell. The learned potentials NEP89 and PET-MAD melted the film and cooled it over about 110 ps, with restraints that kept the faces' chosen bonds, the layers and a small dipole, and kept it from crystallising. It was chosen from several such quenches for a clean gap and a weak field in the channel, in r²SCAN. r²SCAN made and undid 12 defects in it, to let it settle, and relaxed its atoms and its period. A real interface has many local structures, and this is only one model.", "method": "Plane-wave PAW DFT in our DFT code, with waves that fade out about a cutoff of 510 eV and end at 561, the one k-point (¼, ¼, ¼) and 0.01 eV of Gaussian smearing. The meta-GGA r²SCAN and the screened hybrid HSE06 each relaxed all the atoms, at a fixed lattice. The learned potential PET-MAD, which knows no charge, relaxed 86 starts of the bare defect and 64 with the passivant, and proposed their forms. Rough neutral single points, and then the relaxed states' orbitals, suggested which charges could be stable with the Fermi level between about -0.8 and 4.8 eV on HSE06's scale below. No charge past ±4 was tried, nor past ±2 in a cell that differs from the clean one only by an O atom or an added H. r²SCAN relaxed the likeliest forms, and any that were built by rule, with the charge +3, +2, +1, 0, −1, −2, −3 or −4 when bare and +3, +2, +1 or 0 with the passivant. In each charge that the bare defect or the passivated one held, it also relaxed any new form among the lowest two that another learned potential found from those forms and 32 or more distortions. For the bare and the passivated defect that search had two rounds, whose starts and forms are counted together, repeats included. The second had more and other distortions, and handed up to twice as many forms to r²SCAN. In the end, in the model of the images, one Gaussian and its dipole were replaced, unless that gave a lower energy, by three Gaussian charges of either sign, at the defect's centre and 4 Å above and below it, which add up to its own and are fitted to the far atoms' potential. The forms were then ranked again. HSE06 relaxed the lowest of them, and further starts. Each charge's lowest state was then solved again with a free spin and a search for lower electronic states. A charge counts only if it stays at the defect, and its periodic images are removed by this study's own solution of Komsa and Pasquarello's model for layered dielectrics. The single points are only of the charges that HSE06 holds. So small a cell can't show a shallow level. A layer's band edges are calculated apart, in the same functional on a k-mesh, and lined up by the potential at its inner atoms. They are the bulk material's, and lack a thin layer's confinement, though a monolayer's are those of the lone sheet. A crystal's have r²SCAN's shift from spin–orbit coupling, which nothing else has, and a glass's lie in the tails of its bands. No energy has vibrations or temperature.", "known_errors": "Against 10 measured activation energies of H₂'s reaction with dangling bonds and of the H's loss, with zero-point terms, HSE06 was 0.35 eV off on average (16% of their size). That missed our marks, but beat predicting no change between like cases. The others' mean misses were: HISS 0.36 eV (17%), r²SCAN 0.39 eV (18%). At the Si and Ge of a channel, its barriers counted from H₂ in the gas were on average 0.33 eV too low (21%), and its energies to free an H atom 0.48 eV too high (18%). Some of the measured barriers count from H₂ dissolved in the oxide, which could move that first error by 0.1 eV (6%) either way. Those are all in Si, SiGe, SiC or SiO₂, and no other material's, passivant's or step's energy was checked. r²SCAN's anharmonic X–H stretches were on average 2.6% from 12 measured ones, some of them on free surfaces. That failed our check, as it did no better between like cases than predicting no change. Against 10 measured levels of dangling bonds at Si and SiC under SiO₂, HSE06 was 0.58 eV off on average (28% of the gap). That failed our check, as it did no better between like cases than predicting no change. On Si its +1/0 levels were on average 0.31 eV too low (28%), and its 0/−1 levels 0.13 eV too high (12%). On SiC those of a C adatom over a second-layer C, which may not be the measured centre, were 2.01 eV too high (62%). On the hollow site, which was tried afterwards, its +1/0 level was 0.43 eV too low (13%), and its 0/−1 level 0.92 eV too high (28%). Against 46 measured levels of main-group defects in bulk crystals, placed in the middle of such stacks' channels, HSE06 gave a value for 43, and was 0.13 eV off on average (7% of the gap). That missed our marks, but beat predicting no change between like cases. Against 24 measured levels of transition metals placed likewise, HSE06 was 0.18 eV off on average (13% of the gap). That passed our check. Against 9 measured levels in insulators, which are less surely assigned, HSE06 gave a value for 7, and was 0.54 eV off on average (8% of the insulator's calculated gap), mostly too low. That missed our marks, but beat predicting no change between like cases. Against 36 measured valence offsets at insulators, HSE06 was 0.73 eV off on average (36% of their size), mostly too low. That missed our marks, but beat predicting no change between like cases. HSE06's isotropic hyperfine couplings were a median of 22% from 9 measured ones. That missed our marks, but beat predicting no change between like cases. A 4×4 k-mesh moved r²SCAN's formation energies of seven defects by up to 0.03 eV (about 1%) in a stack on Si that is 12 Å wide, and a Si vacancy's by 0.18 eV (about 5%) in one of 11 Å. The search for forms had one round unless the method says two, and it can miss a lower one, above all in a glass. After one round, a harder search put some charge over 0.1 eV lower in r²SCAN in 18 of 70 random defects, by 0.55 eV on average (19% of those formation energies) and up to 1.3. After two, a third round did so in 8 of 50 others, by 0.47 eV on average (23% of those formation energies) and up to 1.0. A state with fewer than two unpaired electrons had our DFT code's light search for lower electronic states, and its standard one lowered none of 180 such states. In 139 defects, VASP's r²SCAN levels on the same structures differed by 0.02 eV on average (0.8% of the first layer's HSE06 gap). In 73 cases drawn at random, a wider search from another seed found a passivated form over 0.1 eV lower in r²SCAN for 21, by up to 3.44 eV (74% of its binding energy). In 69 cases, VASP's r²SCAN binding energy on the same structures differed by 0.03 eV on average (0.5%).", "notes": ["The lone interstitial: In HSE06's charge −1 it brings the new bonds Ga51–F276, Ga52–F276 and Ga55–F276. Charge +3 and +2 is lower in part of the gap, with holes in a new bond between two of the stack's anions beside the F.", "Bare: In HSE06's charge +3, +2 and +1 a neighbouring O has moved into the vacant site and left its own, which makes another defect. So a level between such a charge and another joins two different defects.", "Bare: In HSE06 these atoms have left their sites in the clean stack, by up to 2.6 Å: in charge +3, O217; in charge +2, O158 and O217. The energies and levels of such a charge include that rearrangement.", "Bare: In HSE06's charge +2 the stack has rebonded well beyond the defect, and an atom over 5 Å away has moved by over 1 Å. Its energy and levels include that rearrangement.", "Bare: At a level outside the gap of GaN, one of the two charges would in time give its carrier to those bands. It stays at the defect here, since this thin cell's gap is wider or its own atoms hold it.", "With the passivant: None of the other charges that were tried gave HSE06 a deep level in that range. This cell can't show a shallow level.", "Bare: In a separate study, in a cell of twice the area, charge −2 didn't stay at the defect or gave no result, so it may be bound only by the small cell."], "conventions": "Edges, levels and orbitals count from each functional's own valence edge of GaN, where that layer comes nearest to the bare defect, though a lone interstitial inside that layer counts from the edge at its own place. A built-in field makes that edge vary with depth, which moves any energy that changes the charge. A binding energy is what it takes to remove the passivant, and a reaction energy is negative where passivation gives energy off. An energy at an edge or at mid-gap has the Fermi level there in GaN, and each defect in its lowest held charge. Atoms keep their numbers in the clean stack, added ones follow those, and z runs across the layers. Each near atom is at its periodic image nearest the defect, so a bond may cross the cell's edge. An IAO charge is an atom's charge in our DFT code's intrinsic atomic orbitals.", "band_edges_eV": {"HSE06": {"GaN": {"valence": 0.0, "conduction": 3.21}, "amorphous Al₂SiO₅": {"valence": -0.78, "conduction": 4.93}}, "HISS": {"GaN": {"valence": 0.0, "conduction": 4.06}, "amorphous Al₂SiO₅": {"valence": -1.03, "conduction": 5.73}}, "TASK": {"GaN": {"valence": 0.0, "conduction": 3.11}, "amorphous Al₂SiO₅": {"valence": -0.62, "conduction": 5.9}}, "r²SCAN": {"GaN": {"valence": 0.0, "conduction": 2.36}, "amorphous Al₂SiO₅": {"valence": -0.51, "conduction": 4.11}}, "G₀W₀ from HSE06, in the bulk crystal, on HSE06's scale, with no like correction to the defect's levels": {"known_error": "G₀W₀'s edges aren't shown to be better than the hybrids'. It has no vertex terms or vibrations, its gap of Si is 1.41 eV, or 26% over the 1.12 measured at room temperature, and a start from r²SCAN made seven crystals' gaps 6 to 15% narrower.", "GaN": {"valence": -0.8, "conduction": 3.11}}}, "binding_energy_eV": {"against 2 free F atoms": {"with both in charge +1": {"HSE06": 8.66, "HISS": 9.21, "r²SCAN": 9.25}, "at the valence edge": {"HSE06": 4.42, "HISS": 4.01, "r²SCAN": 6.2}, "at mid-gap": {"HSE06": 7.63, "HISS": 8.07, "r²SCAN": 8.57}, "at the conduction edge": {"HSE06": 8.39, "HISS": 8.28, "r²SCAN": 9.25}}, "against 2 separate atoms of interstitial F, as found at one place 5.1 Å into the GaN": {"at the valence edge, with that as the fluoride ion": {"HSE06": 6.87, "r²SCAN": 6.76}, "at mid-gap, with that as the fluoride ion": {"HSE06": 6.87, "r²SCAN": 6.76}, "at the conduction edge, with that as the fluoride ion": {"HSE06": 4.41, "r²SCAN": 5.08}, "at the valence edge, with that in its lowest charge, which in HSE06 is +3": {"r²SCAN": 4.82}}}, "reaction_energy_at_mid-gap_eV": {"exchanging atoms with F₂ molecules": {"HSE06": -6.07, "HISS": -6.77, "r²SCAN": -6.86}}, "effect on the gap of GaN": {"bare, it has a deep level in the gap; with the passivant, it has the charge +1 across the gap, as a fixed charge or an ionised donor": ["HSE06", "HISS", "r²SCAN"]}, "lowest_held_charges_as_the_Fermi_level_rises_through_that_gap": {"bare": {"HSE06": ["+3", "+1", "−1"], "HISS": ["+3", "+1", "−1"], "TASK": ["+3", "+1", "−1"], "r²SCAN": ["+3", "+1"]}, "passivated": {"HSE06": ["+1"], "HISS": ["+1"], "r²SCAN": ["+1"]}}, "charge_transition_levels_eV": {"bare": {"+3/+2, which are never the lowest together in HSE06": {"HSE06": 2.47, "HISS": 2.93, "TASK": 1.97, "r²SCAN": 1.81}, "+3/+1": {"HSE06": 2.12, "HISS": 2.6, "TASK": 1.85, "r²SCAN": 1.52}, "+2/+1, which are never the lowest together in HSE06": {"HSE06": 1.77, "HISS": 2.27, "TASK": 1.73, "r²SCAN": 1.24}, "+1/0, which are never the lowest together in HSE06": {"HSE06": 3.39, "HISS": 3.92, "TASK": 2.81, "r²SCAN": 2.69}, "+1/−1": {"HSE06": 3.07, "HISS": 3.59, "TASK": 2.55, "r²SCAN": 2.44}, "0/−1, which are never the lowest together in HSE06": {"HSE06": 2.76, "HISS": 3.26, "TASK": 2.28, "r²SCAN": 2.19}, "−1/−2": {"HSE06": 4.36, "HISS": 5.05, "TASK": 4.16}, "−2/−3": {"HSE06": 4.41, "HISS": 4.82, "TASK": 3.96}}, "passivated": "No deep level was found."}, "agreement_of_the_functionals": {"spread_of_the_binding_energy_at_mid-gap": "0.94 eV, or 12% of HSE06's binding energy", "all_give_the_reaction_with_the_elements_one_sign": true, "all_give_one_effect_on_the_gap": true}, "bare_at_mid-gap_in_HSE06": [{"charge": "+3", "net_spin_moment_mu_B": 0, "atoms": [{"atom": "Ga140", "bonds_angstrom": {"N126": 1.872, "O155": 1.89, "N127": 1.904, "O152": 1.98}, "bond_angles_degrees": [100.4, 106.8, 109.3, 110.7, 112.8, 116.0], "iao_charge": 0.98, "iao_charge_in_the_clean_stack": 0.93}, {"atom": "Ga137", "bonds_angstrom": {"O217": 1.875, "N123": 1.884, "N121": 1.888, "O152": 1.976}, "bond_angles_degrees": [99.6, 103.9, 107.6, 111.2, 112.3, 119.8], "iao_charge": 0.98, "iao_charge_in_the_clean_stack": 0.92}, {"atom": "Ga107", "bonds_angstrom": {"N98": 1.897, "N95": 1.904, "N92": 1.91, "O152": 2.09}, "bond_angles_degrees": [103.9, 104.5, 105.0, 113.5, 113.9, 114.6], "iao_charge": 0.9, "iao_charge_in_the_clean_stack": 0.85}, {"atom": "Ga143", "bonds_angstrom": {"O158": 1.852, "N129": 1.919, "N125": 1.936, "O152": 2.077}, "bond_angles_degrees": [94.5, 104.9, 105.8, 111.0, 115.4, 121.8], "iao_charge": 1.02, "iao_charge_in_the_clean_stack": 0.95}, {"atom": "O152", "bonds_angstrom": {"Ga137": 1.976, "Ga140": 1.98, "Ga143": 2.077, "Ga107": 2.09}, "bond_angles_degrees": [103.5, 105.5, 109.7, 110.4, 112.6, 115.0], "iao_charge": -0.7, "iao_charge_in_the_clean_stack": -0.84}, {"atom": "Al189", "bonds_angstrom": {"O155": 1.759, "O217": 1.767, "O267": 1.796, "O156": 1.883}, "bond_angles_degrees": [82.1, 95.1, 99.1, 112.6, 115.9, 130.7], "iao_charge": 1.39, "iao_charge_in_the_clean_stack": 1.34}, {"atom": "Al195", "bonds_angstrom": {"O163": 1.794, "O151": 1.797, "O182": 1.824, "O217": 1.825}, "bond_angles_degrees": [89.7, 98.2, 99.4, 102.2, 128.7, 145.0], "iao_charge": 1.39, "iao_charge_in_the_clean_stack": 1.35}, {"atom": "O154", "bonds_angstrom": {"Si238": 1.575, "Ga139": 1.823}, "bond_angles_degrees": [144.5], "iao_charge": -0.86, "iao_charge_in_the_clean_stack": -0.85}], "distances_across_the_defect_angstrom": {"Ga137–Ga107": 3.19, "Ga140–Ga107": 3.24, "Ga137–Ga143": 3.31, "Ga140–Ga143": 3.33, "Ga140–Ga137": 3.34, "Ga107–Ga143": 3.47}, "new_bonds_angstrom": {"Ga107–O152": 2.09, "Ga137–O217": 1.88, "Ga140–O152": 1.98, "Ga143–O152": 2.08, "Al176–O226": 2.03, "O182–Si258": 1.73, "Al195–O217": 1.82, "O198–Al246": 2.06, "O219–Al232": 1.94, "O266–Al271": 1.99}, "broken_bonds_angstrom": {"O152–Al189": 3.29, "O152–Al195": 4.3, "O154–Al235": 2.61, "Al178–O219": 2.97, "O183–Al234": 2.62, "Al184–O251": 2.62, "O217–Si258": 3.21, "O240–Al271": 3.33}, "largest_move_of_a_host_atom_angstrom": {"within 5 Å": 3.0, "beyond": 1.0}, "included_correction_for_periodic_images_eV": 1.25}], "passivated_in_HSE06": [{"charge": "+1", "net_spin_moment_mu_B": 0, "atoms": [{"atom": "F276", "bonds_angstrom": {"Ga107": 1.924, "Ga137": 1.959}, "bond_angles_degrees": [132.1], "iao_charge": -0.45}, {"atom": "F277", "bonds_angstrom": {"Ga143": 1.907, "Ga140": 1.946}, "bond_angles_degrees": [143.7], "iao_charge": -0.45}, {"atom": "Ga140", "bonds_angstrom": {"O155": 1.861, "N126": 1.878, "N127": 1.929, "F277": 1.946}, "bond_angles_degrees": [81.3, 99.5, 102.9, 112.7, 124.6, 134.8], "iao_charge": 1.04, "iao_charge_in_the_clean_stack": 0.93}, {"atom": "Ga137", "bonds_angstrom": {"O152": 1.826, "N123": 1.87, "N121": 1.879, "F276": 1.959}, "bond_angles_degrees": [92.1, 105.9, 107.5, 111.0, 117.0, 121.4], "iao_charge": 1.02, "iao_charge_in_the_clean_stack": 0.92}, {"atom": "Ga107", "bonds_angstrom": {"N95": 1.894, "N98": 1.895, "N92": 1.901, "F276": 1.924}, "bond_angles_degrees": [88.0, 99.4, 112.4, 114.7, 118.0, 118.6], "iao_charge": 0.95, "iao_charge_in_the_clean_stack": 0.85}, {"atom": "Ga143", "bonds_angstrom": {"O158": 1.828, "F277": 1.907, "N129": 1.909, "N125": 1.972}, "bond_angles_degrees": [87.1, 100.6, 101.6, 111.0, 116.7, 133.7], "iao_charge": 1.05, "iao_charge_in_the_clean_stack": 0.95}, {"atom": "O154", "bonds_angstrom": {"Si238": 1.584, "Ga139": 1.809}, "bond_angles_degrees": [156.1], "iao_charge": -0.86, "iao_charge_in_the_clean_stack": -0.85}, {"atom": "Al235", "bonds_angstrom": {"O157": 1.713, "O153": 1.787, "O203": 1.804, "O185": 1.855}, "bond_angles_degrees": [96.7, 103.7, 107.3, 107.8, 112.3, 126.6], "iao_charge": 1.35, "iao_charge_in_the_clean_stack": 1.32}], "distances_across_the_defect_angstrom": {"Ga137–Ga107": 3.55, "Ga140–Ga137": 3.64, "Ga140–Ga143": 3.66, "Ga140–Ga107": 3.68, "Ga137–Ga143": 3.93, "Ga107–Ga143": 4.12}, "new_bonds_angstrom": {"Ga107–F276": 1.92, "Ga137–F276": 1.96, "Ga140–F277": 1.95, "Ga143–F277": 1.91, "Al206–O249": 2.07}, "broken_bonds_angstrom": {"O154–Al235": 2.65, "Al174–O211": 2.5, "Al246–O260": 2.48}, "largest_move_of_a_host_atom_angstrom": {"within 5 Å": 0.76, "beyond": 0.53}, "included_correction_for_periodic_images_eV": 0.14, "near_atoms_angstrom": {"F276": [-0.25, 0.58, -0.77], "F277": [0.36, -0.56, 1.03], "Ga140": [1.86, 0.52, 0.44], "Ga137": [-1.64, 1.5, 0.27], "Ga143": [-0.53, -2.24, 0.78], "Ga107": [-0.15, 0.07, -2.62], "O152": [-1.49, 1.12, 2.05], "N127": [2.04, 2.29, -0.31], "O155": [1.9, 0.95, 2.25], "N126": [2.98, -0.74, -0.39], "Al189": [0.19, 1.16, 2.9], "N125": [-2.26, -2.19, -0.15], "N129": [0.78, -3.17, -0.24], "N123": [-1.05, 3.18, -0.3], "N121": [-3.28, 0.79, -0.33], "N98": [-0.55, -1.76, -2.88], "N95": [1.65, 0.54, -2.97], "N92": [-1.51, 1.34, -2.98], "Ga147": [2.55, -2.55, 0.28], "O158": [-0.02, -2.65, 2.49], "O217": [-0.19, -0.28, 3.77], "O162": [2.75, -2.03, 1.98], "Ga108": [-1.03, 3.11, -2.29], "Ga139": [-2.79, -4.06, 0.21], "O154": [-2.5, -4.06, 2.0], "O153": [-2.67, 4.52, 2.25], "Si238": [-2.74, -3.62, 3.5], "O157": [0.23, -5.56, 2.15], "O185": [-0.76, 4.43, 4.47], "Al235": [-1.52, 5.52, 3.18], "O203": [-1.92, -4.83, 4.33]}}], "higher_forms_with_the_passivant": {"charge +1": {"r²SCAN": [{"eV_higher": 0.26, "net_spin_moment_mu_B": 0, "new_bonds_angstrom": {"Ga107–F276": 1.94, "Ga137–F277": 2.12, "Ga140–F276": 1.99, "Ga143–F277": 1.87}}, {"eV_higher": 0.39, "net_spin_moment_mu_B": 0, "new_bonds_angstrom": {"Ga107–F277": 1.92, "Ga137–F276": 1.99, "Ga140–F276": 1.98, "Ga143–F277": 2.05, "Al189–F276": 1.93}}, {"eV_higher": 0.48, "net_spin_moment_mu_B": 0, "new_bonds_angstrom": {"Ga107–F276": 1.9, "Ga137–O155": 2.13, "Ga137–F277": 2.08, "Ga140–F276": 2.16, "Ga143–F277": 1.93, "Al192–O249": 2.0, "Al192–O270": 2.04}, "broken_bonds_angstrom": {"O155–Al192": 4.52}}]}}, "charges_tried_and_not_held_with_the_passivant": {"HSE06": {"0": "an electron lay in the stack's own empty states, wholly or in part"}, "r²SCAN": {"+3": "a hole lay in the stack's own filled states, wholly or in part", "+2": "the charge or a change of bonds went elsewhere in the stack", "0": "an electron lay in the stack's own empty states, wholly or in part"}}, "run_times": ["r²SCAN relaxation in our DFT code, 114 runs (274 to 276 atoms): 99 to 2,020 s each on 16 vCPUs (AMD EPYC, AMD EPYC 9755, AMD EPYC 9R45, Intel Xeon, Intel Xeon 6975P-C, Intel Xeon Platinum 8259CL).", "search of the defect's forms with the learned potential PET-MAD, 6 runs (274 to 276 atoms): 190 to 440 s each on 16 vCPUs (AMD EPYC, Intel Xeon).", "r²SCAN single point with a search for lower states in our DFT code, 16 runs (274 to 276 atoms): 134 to 1,734 s each on 16 vCPUs (AMD EPYC, AMD EPYC 9755, Intel Xeon).", "r²SCAN rough single points on the proposed forms in our DFT code, 21 runs (274 to 276 atoms): 44 to 345 s each on 16 vCPUs (AMD EPYC, AMD EPYC 9755, Intel Xeon, Intel Xeon 6975P-C, Intel Xeon Platinum 8259CL).", "relaxations with a learned potential, and not DFT, 22 runs (274 to 276 atoms): 8 to 20 s each on one shared H100.", "HSE06 relaxation in our DFT code, 5 runs (275 to 276 atoms): 426 to 2,109 s each on 16 vCPUs (AMD EPYC, Intel Xeon).", "HSE06 single point with a search for lower states in our DFT code (275 atoms): 43 s on one H200.", "HSE06 relaxation in our DFT code, 9 runs (274 atoms): 19 to 41 s each on one H100.", "HSE06 single point with a search for lower states in our DFT code, 8 runs (274 to 276 atoms): 679 to 2,509 s each on 32 vCPUs (AMD EPYC, Intel Xeon).", "HSE06 relaxation in our DFT code, 6 runs (276 atoms): 449 to 4,145 s each on 32 vCPUs (AMD EPYC, AMD EPYC 9755, Intel Xeon).", "r²SCAN single point with a search for lower states in our DFT code (274 atoms): 13 s on one H100.", "HISS single point with a search for lower states in our DFT code, 8 runs (274 to 276 atoms): 843 to 1,875 s each on 32 vCPUs (AMD EPYC, AMD EPYC 9755, Intel Xeon).", "HISS single point with a search for lower states in our DFT code (275 atoms): 75 s on one H100.", "TASK single point with a search for lower states in our DFT code, 8 runs (274 to 275 atoms): 131 to 837 s each on 16 vCPUs (AMD EPYC, Intel Xeon).", "HSE06 single point with a search for lower states in our DFT code, 5 runs (276 atoms): 39 to 90 s each on one H100.", "r²SCAN relaxation in our DFT code (275 atoms): 18 s on one H100."]}